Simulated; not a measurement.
{"formula": "IrCuSn4", "space_group": "I4/mcm", "property": "Mössbauer parameters", "of": {"nucleus": "119Sn"}, "method": {"name": "r²SCAN", "program": "dft", "known_error": "In our tests its isomer shifts missed 27 measured ones by 0.12 mm/s on average, and its splittings were typically a quarter off, and too large for tin(II)."}, "notes": ["The parameters are for atoms at rest. Velocities are for the γ ray of 23.87 keV. The splitting has the sign of eQVzz, for the excited level's tabulated quadrupole moment Q of −132 mb (Stone, IAEA, INDC(NDS)-0833, 2021).", "The isomer shift is against CaSnO₃ or SnO₂, from the density at the nucleus by a straight line that is fitted to the measured shifts of 27 sites. How well it ranks similar crystals hasn't been tested.", "Spin–orbit coupling is left out, which can move the gradients at and beside Ir and Sn. In our tests it moved some heavy elements' by next to nothing, and Bi's in Bi₂Se₃ by over half.", "Where the asymmetry is near 1, the signs and Vzz's axis say little.", "The remaining notes are on the crystal's structure and ground state.", "r²SCAN puts grey tin, the reference for Sn, about 0.1 eV per atom too far below white tin, the metal (against the real difference in Mehl et al., arXiv:2010.07168). So a metal's formation energy can be about 0.1 eV too high for each Sn atom, as our fit to measured intermetallics also finds, with a wide scatter. That changes its energy above the hull only where elemental Sn is a competing phase."], "structure": {"cell": {"a": 6.617, "c": 11.175}, "sites": [["Ir", "4a", 0, 0, 0.25], ["Cu", "4c", 0, 0, 0], ["Sn", "16l", 0.1575, 0.6575, 0.1326]], "relaxed_in": "r²SCAN", "starting_structure": "a calculated one from the Alexandria database"}, "values": {"sites": {"Sn": {"isomer_shift_mm_per_s": 2.08, "quadrupole_splitting_mm_per_s": 0.37, "Vzz_1e21_V_per_m2": -3.93, "asymmetry": 0.96, "Vzz_axis": "at right angles to c"}}}, "ground_state": {"method": "r²SCAN", "program": "dft", "energy_above_hull_meV_per_atom": 85, "magnetic_order": "none"}, "notes_on_the_results": {"notes": ["At Sn, a coarser mesh of k-points changes the quadrupole splitting by 0.02 mm/s.", "By Löwdin's projections, Sn's valence shell holds 1.48 s and 2.63 p electrons, of which the p orbital along the axis of Vzz holds 0.95 electrons, and the two across it 0.84 each on average. These counts move charge from anions to cations, so they compare only between sites with like neighbours, and to about 0.03 electron. In our tests an imbalance of under 0.2 electron followed the gradient poorly. In a few test crystals an s electron was worth about +3.6 mm/s of shift, and a p electron −0.4."]}, "run_times": {"this_property": ["r²SCAN single point with electric field gradients (12 atoms, 800 k-points): 25 s on 16 vCPUs (Intel Xeon).", "r²SCAN single point with electric field gradients (12 atoms, 432 k-points): 30 s on 4 vCPUs (Intel Xeon).", "r²SCAN single point (12 atoms, 432 k-points): 46 s on 4 vCPUs (Intel Xeon).", "Together these used 12 vCPU-minutes."]}}